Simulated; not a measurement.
{"formula": "CaCO3", "space_group": "P2_1", "property": "refractive index and optical absorption", "method": {"name": "r²SCAN by independent particles, moved to HSE06's gap, without excitons, local fields, phonons or spin–orbit coupling", "program": "dft", "known_error": "In our tests on 54 crystals with direct gaps over 1.2 eV, it missed the refractive index measured below the gap by 3% on average, while Abbe numbers were about a quarter too high, and absorption near the edge was often only half the measured."}, "notes": ["Local fields, which are strong in a molecule or a molecular ion, would lower the index most along its bonds, and can halve the birefringence, though they hardly changed a carbonate's.", "The onsets share the error of HSE06's gap. In our tests on 19 crystals other than halides to which it gave over 6 eV, HSE06 missed the measured gap, mostly an edge of absorption, by 0.65 eV on average, and was usually too narrow.", "Coordinates of k are in the reciprocal axes of the conventional cell.", "The remaining notes are on the crystal's structure and ground state.", "The gap in r²SCAN is typically 20 to 30% too narrow, by our tests."], "structure": {"cell": {"a": 3.941, "b": 4.959, "c": 6.351, "beta": 106.95}, "sites": [["Ca", "2a", 0.1787, 0, 0.2692], ["C", "2a", 0.24, 0.0162, 0.7542], ["O", "2a", 0.0635, 0.0739, 0.8885], ["O", "2a", 0.3273, 0.7726, 0.7289], ["O", "2a", 0.3084, 0.2076, 0.6337]], "relaxed_in": "r²SCAN", "starting_structure": "a calculated one from the Alexandria database"}, "values": {"refractive_index_at_long_wavelengths": 1.64, "electronic_permittivity": 2.67, "refractive_index_at_589_nm": 1.65, "refractive_index_at_589_nm_by_polarisation": {"at 46° from a": 1.53, "along b": 1.71, "at 29° from c": 1.71}, "birefringence_at_long_wavelengths": 0.174, "birefringence_at_589_nm": 0.182, "abbe_number": 66, "onset_of_direct_absorption_at_1_per_μm_eV": 7.34, "onset_above_band_gap_eV": 0.39, "onset_of_direct_absorption_at_10_per_μm_eV": 8.11, "direct_absorption_at_589_nm_per_μm": 0, "efficiency_of_an_ideal_solar_cell_0.5_μm_thick_by_direct_absorption_percent": 0.0}, "measured": ["Measured on CaCO3 (R-3c): electronic permittivity 2.63 (in the basal plane, infrared reflectance).", "Measured on CaCO3 (calcite, R-3c): electronic permittivity 2.683 (in the basal plane, extrapolated from visible refractive index, refractive index dispersion).", "Measured on CaCO3 (R-3c): electronic permittivity 2.17 (along c, infrared reflectance).", "Measured on CaCO3 (calcite): refractive index 1.658 (at 589 nm, one index of a birefringent crystal).", "Measured on CaCO3 (calcite, R-3c): refractive index 1.6583 (single crystal, at 589 nm, in the basal plane, 293 K).", "Measured on CaCO3 (calcite): refractive index 1.658 (single crystal, in the basal plane, visible light, exact wavelength uncertain).", "Measured on CaCO3 (calcite, R-3c): refractive index 1.6545 (single crystal, at 656.3 nm, in the basal plane, 298 K).", "Measured on CaCO3 (calcite, R-3c): size of the birefringence 0.17 (at 589 nm).", "Measured on CaCO3 (calcite, R-3c): size of the birefringence 0.172 (optically negative)."], "ground_state": {"method": "r²SCAN", "program": "dft", "energy_above_hull_meV_per_atom": 15, "magnetic_order": "none"}, "notes_on_the_results": {"notes": ["Every transition is moved up by 1.34 eV, which makes the least direct gap 7.03 eV, as in HSE06. The band gap in HSE06 is 6.95 eV, and without phonons nothing is absorbed between the two.", "The transition across r²SCAN's least direct gap, at a point near k = (0.21, 0, 0.17), is weak: its Kane energy 2|p|²/m is 0.03 eV, as a mean over polarisations. The first transition at that point whose mean Kane energy is 1 eV or more lies 1.10 eV higher.", "Direct absorption that is under 1 per μm, but can still matter in a thick piece, begins at the least direct gap of 7.03 eV.", "Some polarisation reaches 1 per μm at 7.25 eV, and at 7.66 eV all of them do, a spread of 0.41 eV. The first polarisation lies at 30° from a and the last at 45° from a, 75° apart.", "Up to 14 eV, the mean ε₂, smoothed by 0.1 eV, has peaks of 4.5 at 8.9 eV, 4.3 at 9.5 eV, 3.0 at 10.3 eV and 2.2 at 12.1 eV.", "The remaining notes are on the crystal's structure and ground state.", "The crystal lies 15 meV per atom above another structure of this formula, a measured one (COD 9000965) in space group R-3c."]}, "run_times": {"this_property": ["HSE06 single point with band energies (10 atoms, 54 k-points, bands at 8 k-points): 10 s on 16 vCPUs (Intel Xeon).", "r²SCAN single point with independent-particle optics (10 atoms, 144 k-points, 72-point k-mesh for the optics, 72 bands, k·p interpolation between the k-points): 34 s on 4 vCPUs (Intel Xeon).", "r²SCAN single point with independent-particle optics (10 atoms, 144 k-points, 1 k-point for the optics, 30 empty bands): 19 s on 4 vCPUs (Intel Xeon).", "Together these used 6.2 vCPU-minutes."]}}